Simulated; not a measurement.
{"formula": "ScMnCoSi2", "space_group": "I-4m2", "property": "relaxed structure and formation energy", "method": {"name": "r²SCAN", "program": "dft", "known_error": "On magnetic metals in our tests, it missed measured formation enthalpies by 0.08 eV per atom and volumes by 2% on average. Its competing phases and elements may have used any of our builds. Put on one zero, their energies agreed within 0.13 meV per atom in nine of ten, but about one magnetic run in fifty ended in another state."}, "notes": ["A learned potential took the relaxation's first steps, and DFT finished it. No distortion of lower symmetry was looked for, except any that an order of spins or orbitals brings, so the crystal may be unstable against one.", "The hull is built from a list of measured and predicted phases of these elements, in the same method. Most of those were relaxed by a learned potential and then loosely by DFT, which in a few left the potential's cell as it was.", "In our tests the cohesive energies of 22 transition metals missed by 0.4 eV per atom on average, and a compound carries its elements' errors in proportion.", "The states at the Fermi level are averaged over about 0.1 eV.", "Our list of phases has no other structure of this formula, so none was compared.", "r²SCAN puts the magnetic metals Cr, Fe and Co too low in energy beside many of their compounds, so one that has been made can seem unstable, most of all where that element is among its competing phases. In our tests, the formation energies of CoSb, Co₂P, Zr₂Co, HfCo₂, FeGe, FeSi and Cr₃Si lay about 0.1 to 0.2 eV per atom above measured ones, but those of Pt's alloys with Cr or Fe (CrPt₃, FePt, FePt₃ and Fe₃Pt) lay about as far below.", "r²SCAN can give a metal moments that are too large, or that the real one lacks, and can choose the wrong order."], "values": {"formation_energy_eV_per_atom": -0.624, "energy_above_hull_meV_per_atom": 26, "cohesive_energy_eV_per_atom": 4.89, "band_gap_eV": 0.0, "states_at_fermi_level_per_eV_per_atom": 0.4, "unenhanced_sommerfeld_coefficient_mJ_per_K2_per_mol_of_atoms": 0.94, "density_g_per_cm3": 5.01, "volume_Å3_per_atom": 14.26, "magnetic_order": "ferromagnetic", "kind_of_order_is_decided_in_this_method": true, "net_moment_μB_per_formula_unit": 3.59, "dimensions_of_bonding": 3, "is_polar": false, "nearest_neighbours_Å": {"Si–Si": 2.31, "Co–Si": 2.33, "Mn–Si": 2.33, "Sc–Si": 2.89}, "neighbours": {"Sc": "8 Si at 2.89 Å, 4 Mn at 3.16 Å and 4 Co at 3.16 Å", "Mn": "4 Si at 2.33 Å, 4 Co at 2.65 Å and 4 Sc at 3.16 Å [distorted cuboctahedron]", "Co": "4 Si at 2.33 Å, 4 Mn at 2.65 Å and 4 Sc at 3.16 Å [distorted cuboctahedron]", "Si": "1 Si at 2.31 Å, 2 Mn at 2.33 Å, 2 Co at 2.33 Å and 4 Sc at 2.89 Å"}, "shortest_distances_of_other_pairs_Å": {"Sc–Sc": 3.75, "Mn–Mn": 3.75, "Co–Co": 3.75}, "lowest_mixture_of_other_formulas": [{"formula": "ScCo2Si2", "space_group": "I4/mmm", "share_of_atoms": 0.5, "formation_energy_eV_per_atom": -0.72, "structure_is_from": "the Materials Project"}, {"formula": "ScMn2Si2", "space_group": "I4/mmm", "share_of_atoms": 0.5, "formation_energy_eV_per_atom": -0.58, "structure_is_by_analogy": true}], "energy_above_that_mixture_meV_per_atom": 26}, "structure": {"cell": {"a": 3.745, "c": 10.166}, "sites": [["Sc", "2a", 0, 0, 0], ["Mn", "2c", 0, 0.5, 0.25], ["Co", "2d", 0, 0.5, 0.75], ["Si", "4e", 0, 0, 0.3862]], "relaxed_in": "r²SCAN", "before_relaxation": {"source": "a calculated one from the Open Quantum Materials Database", "space_group": "I-4m2", "cell": {"a": 3.77, "c": 9.933}, "sites": [["Sc", "2a", 0, 0, 0], ["Mn", "2c", 0, 0.5, 0.25], ["Co", "2d", 0, 0.5, 0.75], ["Si", "4e", 0, 0, 0.382]]}}, "notes_on_the_results": {"notes": ["The formation energy is relative to hcp Sc (ferromagnetic in r²SCAN, unlike the real metal; the moments lower that metal by about 40 meV per Sc atom), antiferromagnetic δ-Mn (lower in r²SCAN than its usual form), ferromagnetic fcc Co (lower in r²SCAN than its usual form) and diamond Si."]}, "run_times": {"relaxation_and_ground_state": ["The learned potential PET-OMat, first guess at the structure, which DFT may not use (5 atoms): 13 s on 4 vCPUs (AMD EPYC).", "r²SCAN single point, 11 runs: from 8 s (5 atoms, 147 k-points, spin-polarised) to 33 s (10 atoms, 256 k-points, spin-polarised, light settings) on 4 vCPUs (AMD EPYC), summing to 3.4 min.", "r²SCAN single point, 7 runs (spin-polarised): from 17 s (10 atoms, 288 k-points, light settings) to 72 s (20 atoms, 576 k-points) on 16 vCPUs (AMD EPYC), summing to 3.9 min.", "r²SCAN relaxation, 3 runs (5 atoms, 512 k-points): from 11 s (2 steps) to 23 s (spin-polarised, 6 steps) on 4 vCPUs (AMD EPYC), summing to 51 s.", "r²SCAN relaxation, 3 runs (spin-polarised, 6 steps): from 20 s (10 atoms, 288 k-points) to 43 s (20 atoms, 144 k-points) on 16 vCPUs (AMD EPYC), summing to 87 s.", "r²SCAN single point with band energies (5 atoms, 2,304 k-points, bands at 284 k-points, spin-polarised): 18 s on 16 vCPUs (AMD EPYC).", "Together these used 1.8 vCPU-hours."]}}